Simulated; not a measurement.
{"formula": "NaCeSnCl6", "space_group": "P-31c", "property": "effective masses", "method": {"name": "r²SCAN+U without spin–orbit coupling or phonons, as the bare bands' conductivity masses, averaged over each edge's carriers at 300 K", "program": "The DFT code and BoltzTraP2 26.3.1"}, "notes": ["A carrier's mass is the harmonic mean over directions.", "The distance to the next band is the least at one k-point, among the states within 0.1 eV of the edge.", "A density-of-states mass is that of one band with both spins which would hold as many carriers.", "Spin–orbit coupling on its heavy atoms can change the masses markedly.", "Spin–orbit coupling splits a degenerate valence top, and can make the holes' density-of-states mass lighter.", "The moments are held in their order, which a real crystal may have lost at 300 K. Another order, even of nearly the same energy, can halve or double a heavy mass.", "Values are capped at 50 mₑ. A heavier mass is only rough, and the interpolation's noise can make it far too light.", "These masses can depend strongly on the U, and with the same U two codes differed by a quarter in one of our tests. Real carriers in such a crystal may hop as small polarons, which are left out.", "The remaining notes are on the crystal's structure and ground state.", "In our tests on UO₂, CeO₂ and CeF₃, the gap in r²SCAN+U was about 1 to 3 eV too narrow (against the measured gaps in Chen and Kaltsoyannis, J. Phys. Chem. C 126, 11426, 2022; Lukens et al., Chemical Science, 2023; and Itoh et al., Journal of Luminescence, 2009).", "r²SCAN+U can choose the wrong magnetic order, or give one to a crystal that really has none."], "caution": "Some of these results are doubtful; see the notes after them.", "structure": {"cell": {"a": 7.049, "c": 12.344}, "sites": [["Na", "2c", "1/3", "2/3", 0.25], ["Ce", "2d", "2/3", "1/3", 0.25], ["Sn", "2b", 0, 0, 0], ["Cl", "12i", 0.0019, 0.3408, 0.6264]], "relaxed_in": "r²SCAN+U (U = 1 eV on Ce)", "starting_structure": "a calculated one from the Alexandria database"}, "values": {"electron_mass_mₑ": "over 50", "electron_masses_by_direction_mₑ": {"in the ab plane": "over 50", "along c": "over 50"}, "electron_density_of_states_mass_mₑ": 21, "effective_density_of_conduction_states_at_300_K_per_cm3": 2.4e+21, "conduction_bottom_at": "M", "distance_to_the_next_conduction_band_of_its_spin_eV": 0.0, "distance_to_the_conduction_bottom_of_the_other_spin_eV": 0.75, "hole_mass_mₑ": "over 50", "hole_density_of_states_mass_mₑ": 28, "effective_density_of_valence_states_at_300_K_per_cm3": 3.7e+21, "valence_top_at": "M", "distance_to_the_next_valence_band_of_its_spin_eV": 0.0, "distance_to_the_valence_top_of_the_other_spin_eV": 0.67}, "ground_state": {"method": "r²SCAN+U", "program": "dft", "energy_above_hull_meV_per_atom": 58, "magnetic_order": "ferromagnetic", "kind_of_order_is_decided_in_this_method": false}, "notes_on_the_results": {"notes": ["Electrons, whose edge lies at M: 72 mₑ in the ab plane and 64 along c, with a harmonic mean of 69. Their density-of-states mass, that of one band with both spins which would hold as many carriers as all their valleys do, is 20.9 mₑ. At the edge's own wavevector, the next band of its spin lies 0.02 eV higher. Among the states within 0.1 eV of the edge, that vertical distance falls to zero. The other spin's edge lies about 0.75 eV higher.", "Holes, whose edge lies at M: over 100000 mₑ in all directions. Their density-of-states mass, that of one band with both spins which would hold as many carriers as all their valleys do, is 27.8 mₑ. Two bands of one spin meet at the edge, to within 5 meV. The other spin's edge lies about 0.67 eV lower.", "HSE06 puts the valence top at Γ, so the holes' masses may differ from these.", "The gap of these bands, 2.12 eV, is well under HSE06's, 4.19, so their edges may be other states than the real ones, or have other shapes.", "The conduction band may be cerium's 4f, which r²SCAN misplaces.", "The interpolation failed our checks on a uniform k-mesh of 144 points, so these masses are from one of 405, with any finer points near the band edges.", "A check of the slopes at some points suggests that the interpolation makes the electrons about 13% too heavy.", "The remaining notes are on the crystal's structure and ground state.", "The magnetic order is undecided, since the lowest states are too close to rank with confidence. The spins lie 7.0 Å or more apart and hardly couple, so they would be paramagnetic at all but the lowest temperatures."], "on_the_method": {"known_error": "We have no test on magnets or on bands as narrow as its electrons' and holes', whose masses depend strongly on the functional and the U, and whose real carriers often hop as small polarons."}}, "run_times": {"this_property": ["r²SCAN+U single point with band energies, 8 runs (18 atoms, 75 k-points, spin-polarised): from 36 s (bands at 40 k-points) to 4.1 min (bands at 320 k-points) on 16 vCPUs (Intel Xeon), summing to 16 min.", "BoltzTraP2, band interpolation and Boltzmann transport, 2 runs (18 atoms, 8 bands): 3 s (24 irreducible k-points) and 4 s (69 irreducible k-points) on 4 vCPUs (AMD EPYC).", "Together these used 4.4 vCPU-hours."]}}